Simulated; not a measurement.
{"formula": "Y2PdCu3Al4", "space_group": "P-4m2", "property": "Bader charges", "method": {"name": "r²SCAN, with Bader's analysis of the density", "program": "our DFT code", "known_error": "In our tests on over 100 crystals, our DFT code's and VASP's mean charges of an element differed by 0.01 e in the median, and by about 0.3 e at most, in perchlorates, where our DFT code's match a calculation with all the electrons."}, "notes": ["Sites are numbered by element in the order of the structure's list, and are given only where an element's atoms differ by 0.05 e or more.", "A Bader charge is not an oxidation state: in a salt it's usually smaller, and in an alloy it also counts how the atoms share the space.", "Our own script averages the atoms' charges, and gives any maximum of the density on a bond between two like atoms of a non-metal or metalloid to those atoms.", "Electrons between the atoms, as in an electride, count as an atom's unless the density has a maximum there."], "values": {"mean_charges_e": {"Y": 1.7, "Pd": -2.05, "Cu": -2.01, "Al": 1.17}, "charges_of_unlike_sites_e": {"Cu1": -1.14, "Cu2": -2.45, "Al1": 1.13, "Al2": 1.12, "Al3": 1.22}, "mean_basin_volumes_Å3": {"Y": 16.0, "Pd": 26.3, "Cu": 23.9, "Al": 10.9}}, "structure": {"cell": {"a": 4.119, "c": 10.236}, "sites": [["Y", "2g", 0, 0.5, 0.2535], ["Pd", "1a", 0, 0, 0], ["Cu", "1b", 0.5, 0.5, 0], ["Cu", "2g", 0, 0.5, 0.6332], ["Al", "1c", 0.5, 0.5, 0.5], ["Al", "1d", 0, 0, 0.5], ["Al", "2g", 0, 0.5, 0.8676]], "relaxed_in": "r²SCAN", "starting_structure": "a calculated one from the Alexandria database"}, "ground_state": {"method": "r²SCAN", "program": "our DFT code", "energy_above_hull_meV_per_atom": 47, "magnetic_order": "none"}, "run_times": {"this_property": ["Our DFT code, r²SCAN single point with Bader charges (10 atoms, 486 k-points): 53 s on 4 vCPUs (AMD EPYC)."]}}